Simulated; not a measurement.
{"formula": "CoSn(SO4)2", "space_group": "P-1", "property": "magnetic ordering temperature, exchange couplings and magnons", "method": {"name": "r²SCAN+U (U = 2.3 eV on Co) fit to collinear orders' energies, with a classical Monte Carlo", "program": "The DFT code and UppASD 6.0.2", "known_error": "On oxides and fluorides with a U it was mostly too low, and came within a quarter of the measured ordering temperature for 7 of 9 in our first test but only 1 of 11 in a second, where it gave 0.1 to 2 times the measured one, and it was far too high for a ferromagnetic iodide."}, "notes": ["The couplings are from the energies of collinear orders, with the relaxed crystal held. 17 runs were made, in cells of up to 48 atoms. The k-meshes have 16 to 45 points.", "The magnons are from linear spin-wave theory without anisotropy.", "The Curie–Weiss temperature is much rougher than an ordering temperature, and can have the wrong sign where couplings compete.", "A coupling's neighbours are the number of such pairs that an atom of its first site has, on average.", "With the same couplings, quantum spins S would have mean-field and Curie–Weiss temperatures (S + 1)/S times as large as these classical ones.", "With a U the couplings and magnons may still be too strong. Classical spins order too low, which can hide that in the temperature.", "The values leave out spin–orbit coupling.", "The remaining notes are on the crystal's structure and ground state.", "The crystal's structure is within 0.1 Å of space group C2/m.", "In our tests on oxides, the gap in r²SCAN with a U missed measured ones by 0.5 eV on average, and was about as often too wide as too narrow.", "r²SCAN+U can choose the wrong magnetic order, or give one to a crystal that really has none.", "With a U, an order of the d orbitals can distort a crystal far more than it really does."], "caution": "Some of these results are doubtful; see the notes after them.", "structure": {"cell": {"a": 4.807, "b": 4.83, "c": 7.403, "alpha": 87.06, "beta": 86.69, "gamma": 65.9}, "sites": [["Co", "1a", 0, 0, 0], ["Sn", "1b", 0, 0, 0.5], ["S", "2i", 0.3674, 0.3687, 0.7787], ["O", "2i", 0.237, 0.7078, 0.7876], ["O", "2i", 0.2472, 0.2459, 0.9327], ["O", "2i", 0.2934, 0.7509, 0.2123], ["O", "2i", 0.2984, 0.2942, 0.6001]], "relaxed_in": "r²SCAN+U (U = 2.3 eV on Co)", "starting_structure": "a calculated one from the Alexandria database"}, "values": {"neel_temperature_K": 1.8, "mean_field_temperature_K": 7.1, "curie_weiss_temperature_K": -6.4, "model_keeps_the_order": true, "magnon_bandwidth_meV": 1.3, "fastest_magnon_speed_km_per_s": 0.93, "slowest_magnon_speed_km_per_s": 0.1, "mean_spins_with_what_they_induce_μB": {"Co": 3.0}, "chief_couplings": [{"pair": "Co–Co", "distance_Å": 4.81, "neighbours": 2, "spins": "parallel", "J_meV": 0.05}, {"pair": "Co–Co", "distance_Å": 4.83, "neighbours": 2, "spins": "opposed", "J_meV": 0.03}, {"pair": "Co–Co", "distance_Å": 5.24, "neighbours": 2, "spins": "opposed", "J_meV": -0.88}, {"pair": "Co–Co", "distance_Å": 7.4, "neighbours": 2, "spins": "opposed", "J_meV": -0.01}]}, "ground_state": {"method": "r²SCAN+U", "program": "dft", "energy_above_hull_meV_per_atom": 49, "magnetic_order": "antiferromagnetic"}, "notes_on_the_results": {"notes": ["They are fitted to E = −Σ J e·e over pairs of unit vectors, so a positive J favours parallel spins. There are 7 couplings, out to 8.9 Å, which take in those of longer bonds. Of the couplings, 3 are too small to tell from none, and taken as none. The fit has no separate term for one bond within that reach. The fit misses the energies by 0.01 meV per spin, where those energies span 1.9 meV per spin.", "All of one atom's couplings add up to: Co +1.83 meV. In such a sum each counts as positive where it favours this order. In the model, parallel spins lie 1.7 meV per spin above this order, with the structure held.", "In the model this order is stable against every small turn, so no spiral, canting or other order lies lower.", "In one direction its order has next to no stiffness, since its layers or chains are hardly coupled or since couplings cancel, and a lone layer or chain of such spins never quite orders. So the Monte Carlo's figure is only an estimate: the temperature at which the order spreads across the finite sample that was simulated, or across one of its layers. Whether and where the real crystal orders would depend on its anisotropy and on quantum fluctuations, which are left out.", "The remaining notes are on the crystal's structure and ground state.", "The crystal's relaxation began in space group C2/m with 12 atoms in the primitive cell, and didn't keep that symmetry."]}, "run_times": {"this_property": ["r²SCAN+U single point, 17 runs (spin-polarised): from 14 s (24 atoms, 45 k-points) to 40 s (48 atoms, 3×3×3 k-mesh) on 16 vCPUs (AMD EPYC), summing to 6.5 min.", "UppASD, classical Heisenberg Monte Carlo temperature scan with the model's ground state and spin waves (2 spins and 8 couplings per cell, supercells of some thousands of spins): 19 s on 16 vCPUs (AMD EPYC).", "Together these used 1.8 vCPU-hours."]}}